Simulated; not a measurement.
{"film": "amorphous In–Ga–Zn oxide (In:Ga:Zn = 2:1:3)", "defect": "one H in an oxygen vacancy", "method": "Plane-wave PAW DFT in VASP 6.6.1, with the potentials In_d, Ga_d_GW, Zn, O and H, at 450 eV, in a periodic amorphous cell of about 72 metal atoms, made self-consistent at the one k-point (¼, ¼, ¼). Each run begins with a rough one in PBEsol, which in a charged cell gives a BRMIX warning, as it starts from neutral atoms. Every run is a single point at a structure that r²SCAN relaxed in our DFT code, in a cell that a learned potential had quenched. A defect's structure is a minimum from a search about one site. It needn't be the lowest there, nor its charge the stable one. The cell has one defect for about 100 O, and a uniform background cancels any charge. Its O are matched to the perfect film's by the least movement, which also names any vacant site, and a distance from the defect is from the nearest of that site and its H. r²SCAN and LAK are meta-GGAs, and HSE06 is a screened hybrid. A quadrupole coupling, as NMR sees it, is C_Q = eQV_zz/h, where V_zz is the largest principal value in size of the electric field gradient at the nucleus, with the atoms at rest and no spin. η is that tensor's asymmetry, from 0 to 1, and near 1 the sign of C_Q means little. Q is 2.85783 for ²H, −25.58 for ¹⁷O, 772 for ¹¹⁵In, 107 for ⁷¹Ga and 122 for ⁶⁷Zn, in mb (Pyykkö, Mol. Phys. 116, 1328, 2018), the last good to 8%. The cores are frozen, so their polarisation is left out. The atoms described are any H, any hydroxyl's O, the nearest metal to any H on metal and, where electrons are trapped, the nearby metal or pair of metals whose spheres gain most s electrons in r²SCAN. Beside an H, those must also match the metals that hold the electrons in our DFT code. If that leaves no O or no metal, the most changed one is added, which is that within 4 Å whose 1s level the defect moves most, up or down. In, Ga and Zn count as bonded to O within 2.65, 2.35 and 2.5 Å, and to H within 2.45, 2.2 and 2.25, and H to O within 1.3.", "film's_making": "The film is modelled by 7 cubic, periodic and stoichiometric cells of 162 atoms, with no surface and no hydrogen of their own. A learned potential cooled each from a melt, at 10 K/ps from 1,900 to 700 K, at no pressure. 3 more of this film's cells were dropped for beginning to crystallise. r²SCAN relaxed the cells to zero pressure, though a cube keeps a shear stress of about 1 GPa, and aged them: it put a vacancy (neutral, and +2) or a proton at each O, or a hydride beside each metal atom, relaxed, undid that and relaxed again, and kept any form that was over 0.04 eV lower with no O–O or metal–metal bond. A wider search can still find lower ones. A sputtered or ALD film isn't made so, and its structure may differ.", "known_errors": "Against PySCF's r²SCAN with all electrons in 11 small molecules, the gradients at In, Ga and Zn were on average 10 to 12% too small with the usual potentials, and 2 to 4% with semicore ones, which free the next s and p shells. With either they were about 4% too small at O, and 3% too large at H. In four cells of amorphous InGaZnO₄, semicore potentials raised In's by 10%, Ga's by 9% and Zn's by 4%. No value here is corrected for that. In five defects' cells with the usual potentials, a cutoff of 600 eV or four k-points moved an element's in r²SCAN by under 1% on average. No larger cell was tried, and no second code has repeated a film.", "lab_check": "Against seven measured couplings of Zn, Ga and O in crystalline oxides and hydroxides, r²SCAN's median miss was 20%, which misses our bar of 15%, LAK's 20% and HSE06's 18%. r²SCAN's were 20 to 26% too small at three Ga, 43% at the one Zn, and up to 17% too large at three O. With semicore potentials, which we tried afterwards, its median miss was 18%. We found none at In or H, or in a film.", "series": "Quadrupole couplings: single H atoms in oxygen vacancies in amorphous In–Ga–Zn oxide (In:Ga:Zn = 2:1:3)", "cell": {"name": "cell 4, site 109", "atoms_with_no_defect": "In24 Ga12 Zn36 O90", "side_Å": 12.63, "film's_density_g/cm³": 6.06}, "charge": "+1", "hydrogen_is": "H on metal", "metals_about_the_vacant_site_in_the_perfect_film": "GaZn3", "atoms_within_4_Å_of_the_defect_or_described_below,_by_their_numbers_in_this_cell,_xyz_in_Å": "the vacant site: -0.24 0.22 -0.25; H 161: 0.00 0.00 0.00; Zn 55: 1.59 0.05 -0.44; Zn 36: -0.13 -0.28 1.69; Zn 47: -2.27 -0.44 -1.20; O 89: -2.10 -0.29 1.78; O 150: -2.48 1.67 -1.05; O 113: 0.05 3.02 0.34; Ga 30: -1.11 2.90 -1.03; O 91: 2.68 -1.05 0.74; O 76: 0.20 -2.20 2.00; O 126: -1.37 -0.36 -2.96; O 151: 1.92 -0.60 -2.31; O 121: 0.33 1.31 2.78; O 135: 2.40 1.81 -0.77; Zn 50: -0.48 -3.08 0.39; O 102: -1.90 -2.39 -0.80; O 82: -0.13 2.62 -2.62; Ga 29: -0.44 2.86 2.08; O 130: 0.92 -3.24 -1.09; Zn 44: 0.39 -0.65 -3.66; In 5: -1.95 1.47 -3.55; Zn 64: 2.85 -2.72 -0.18; In 7: 2.06 2.10 -2.87; O 156: -2.27 2.67 2.11", "nuclei": [{"nucleus": "²H of atom 161", "is": "an H on metal", "neighbours_(and_how_many_O_each_metal_has)": "Zn at 1.66 Å (3 O), Zn at 1.72 Å (3 O); nearest O at 2.77 and 2.97 Å", "C_Q_MHz": {"r²SCAN": 0.047, "LAK": 0.049, "HSE06": 0.049}, "η": {"r²SCAN": 0.84, "LAK": 0.84, "HSE06": 0.86}}, {"nucleus": "¹⁷O of atom 150", "is": "the most changed O within 4 Å", "neighbours_(and_how_many_O_each_metal_has)": "Ga at 1.84 Å (4 O), Zn at 2.13 Å (4 O), In at 2.24 Å (5 O), In at 2.57 Å (6 O)", "from_the_defect_Å": 2.79, "in_the_perfect_film": "Ga at 1.85 Å (4 O), Zn at 2.16 Å (5 O), In at 2.22 Å (5 O), In at 2.35 Å (6 O)", "moved_from_there_Å": 0.19, "in_the_perfect_film_in_r²SCAN": {"C_Q_MHz": 3.06, "η": 0.41}, "C_Q_MHz": {"r²SCAN": 4.7, "LAK": 4.45, "HSE06": 4.84}, "η": {"r²SCAN": 0.7, "LAK": 0.73, "HSE06": 0.67}}, {"nucleus": "⁶⁷Zn of atom 55", "is": "the nearest metal to an H on metal", "neighbours": "O at 1.95, 1.96 and 2.00 Å; H at 1.66 Å; nearest metal Zn at 2.76 Å", "from_the_defect_Å": 1.66, "in_the_perfect_film": "O at 1.93, 1.97, 1.98 and 1.99 Å; nearest metal Zn at 2.96 Å", "moved_from_there_Å": 0.16, "in_the_perfect_film_in_r²SCAN": {"C_Q_MHz": -9.8, "η": 0.88}, "C_Q_MHz": {"r²SCAN": 9.1, "LAK": 9.3, "HSE06": 9.6}, "η": {"r²SCAN": 0.68, "LAK": 0.68, "HSE06": 0.68}}], "other_atoms_within_4_Å": {"columns": "the atom (and its neighbours), its distance from the defect in Å, C_Q in MHz in the perfect film in r²SCAN, the same here in r²SCAN, LAK and HSE06, and η here in r²SCAN", "rows": ["Zn 36 (3 O and 1 H, was 4 O) 1.72 -7.2 -9.2 -9.3 -9.4 0.65", "Zn 47 (4 O, was 5 O) 2.34 -13.1 -10.7 -10.9 -11.1 0.47", "O 89 (GaZn2) 2.77 4.57 4.10 3.73 4.31 0.51", "O 113 (InGa2) 2.88 4.52 5.52 5.13 5.74 0.42", "Ga 30 (4 O) 2.93 16.9 -15.9 -15.8 -16.5 0.95", "O 91 (InZn2) 2.97 5.05 5.34 5.05 5.52 0.63", "O 76 (Zn4) 2.98 3.52 3.45 3.33 3.49 0.41", "O 126 (InZn2, was In2Zn2) 3.00 2.17 2.78 2.53 2.97 0.03", "O 151 (Zn4) 3.06 -3.29 -2.79 -2.66 -2.87 0.88", "O 121 (InGaZn) 3.09 5.74 5.62 5.22 5.86 0.32", "O 135 (In2Zn2) 3.10 -2.83 3.11 2.98 3.24 0.69", "Zn 50 (4 O) 3.14 13.4 16.0 16.4 16.6 0.50", "O 102 (In2Zn2) 3.14 1.56 1.52 1.41 1.66 0.22", "O 82 (In3Ga) 3.38 2.11 -2.40 -2.29 -2.52 0.70", "Ga 29 (4 O) 3.53 5.2 5.4 5.4 5.5 0.48", "O 130 (In2Zn3, was InZn3) 3.54 -1.24 1.62 1.52 1.68 0.66", "Zn 44 (4 O) 3.58 20.3 19.2 19.6 19.6 0.82", "In 5 (6 O) 3.93 -339 -358 -356 -381 0.68", "Zn 64 (4 O, was 5 O) 3.95 17.6 26.7 27.1 27.2 0.18", "In 7 (6 O) 3.96 212 175 174 184 0.76", "O 156 (Ga2Zn) 3.97 4.74 4.87 4.56 5.06 0.35"]}, "run_times": ["r²SCAN ground state, with core levels and field gradients, in VASP, 2 runs (162 atoms): 526 to 672 s each on 16 vCPUs (Intel Xeon).", "LAK ground state, with core levels and field gradients, in VASP (162 atoms): 1,352 s on 16 vCPUs (AMD EPYC).", "HSE06 ground state, with core levels and field gradients, in VASP (162 atoms): 3,131 s on 16 vCPUs (AMD EPYC)."]}